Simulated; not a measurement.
{"formula": "Sc4GaAlO", "space_group": "Cmcm", "property": "relaxed structure and formation energy", "method": {"name": "r²SCAN", "program": "dft", "known_error": "On alloys and other crystals with few anions or none in our tests, it missed measured formation enthalpies by 0.05 eV per atom and volumes by 1.5% on average. Its competing phases and elements may have used any of our builds. Put on one zero, their energies agreed within 0.13 meV per atom in nine of ten, but about one magnetic run in fifty ended in another state."}, "notes": ["A learned potential took the relaxation's first steps, and DFT finished it. No distortion of lower symmetry was looked for, except any that an order of spins or orbitals brings, so the crystal may be unstable against one.", "The hull is built from a list of measured and predicted phases of these elements, in the same method. Most of those were relaxed by a learned potential and then loosely by DFT, which in a few left the potential's cell as it was.", "In our tests the cohesive energies of 22 transition metals missed by 0.4 eV per atom on average, and a compound carries its elements' errors in proportion.", "The states at the Fermi level are averaged over about 0.1 eV.", "A label such as Sc1 counts that element's sites, in the structure's order.", "Our list of phases has no other structure of this formula, so none was compared."], "structure": {"cell": {"a": 5.985, "b": 14.797, "c": 5.985}, "sites": [["Sc", "4c", 0, 0.0816, 0.25], ["Sc", "4c", 0, 0.4121, 0.25], ["Sc", "8d", 0.25, 0.25, 0], ["Ga", "4c", 0, 0.8859, 0.25], ["Al", "4c", 0, 0.61, 0.25], ["O", "4c", 0, 0.2503, 0.25]], "relaxed_in": "r²SCAN", "before_relaxation": {"source": "a calculated one from the Alexandria database", "space_group": "Cmcm", "cell": {"a": 6.013, "b": 14.823, "c": 6.015}, "sites": [["Sc", "4c", 0, 0.0812, 0.25], ["Sc", "4c", 0, 0.4135, 0.25], ["Sc", "8d", 0.25, 0.25, 0], ["Ga", "4c", 0, 0.8861, 0.25], ["Al", "4c", 0, 0.6103, 0.25], ["O", "4c", 0, 0.2497, 0.25]]}}, "values": {"formation_energy_eV_per_atom": -1.237, "energy_above_hull_meV_per_atom": 87, "cohesive_energy_eV_per_atom": 4.86, "band_gap_eV": 0.0, "states_at_fermi_level_per_eV_per_atom": 0.2, "unenhanced_sommerfeld_coefficient_mJ_per_K2_per_mol_of_atoms": 0.48, "density_g_per_cm3": 3.67, "volume_Å3_per_atom": 18.93, "magnetic_order": "none", "dimensions_of_bonding": 3, "is_polar": false, "nearest_neighbours_Å": {"Sc–O": 2.12, "Sc–Ga": 2.9, "Sc–Al": 2.93}, "neighbours": {"Sc1": "1 O at 2.50 Å, 3 Ga (1 at 2.90 and 2 at 3.03 Å), 2 Al at 3.02 Å and 4 Sc at 3.27 Å", "Sc2": "1 O at 2.39 Å, 3 Al (1 at 2.93 and 2 at 3.01 Å), 2 Ga at 3.02 Å and 4 Sc at 3.20 Å", "Sc3": "2 O at 2.12 Å (180° apart), 2 Ga at 2.92 Å, 2 Al at 2.96 Å and 8 Sc (4 at 2.99, 2 at 3.20 and 2 at 3.27 Å)", "Ga": "9 Sc at 2.90 to 3.03 Å", "Al": "9 Sc at 2.93 to 3.02 Å", "O": "6 Sc (4 at 2.12, 1 at 2.39 and 1 at 2.50 Å) [OSc₆ octahedron, uneven bonds]"}, "lowest_mixture_of_other_formulas": [{"formula": "Sc3AlO", "space_group": "Pm-3m", "share_of_atoms": 0.519, "formation_energy_eV_per_atom": -1.565, "structure_is_from": "OQMD"}, {"formula": "Sc3Ga2", "space_group": "I4/mcm", "share_of_atoms": 0.357, "formation_energy_eV_per_atom": -0.643, "structure_is_from": "the Materials Project"}, {"formula": "Sc2O3", "space_group": "Ia-3", "share_of_atoms": 0.065, "formation_energy_eV_per_atom": -3.857, "structure_is_from": "the Materials Project"}, {"formula": "ScAl2", "space_group": "Fd-3m", "share_of_atoms": 0.058, "formation_energy_eV_per_atom": -0.53, "structure_is_from": "the Materials Project"}], "energy_above_that_mixture_meV_per_atom": 87}, "notes_on_the_results": {"notes": ["The formation energy is relative to hcp Sc (ferromagnetic in r²SCAN, unlike the real metal; the moments lower that metal by about 40 meV per Sc atom), α-Ga, fcc Al and O₂ molecules.", "No lower state came from starting with parallel or opposed spins.", "It has no gap, as the valence and conduction bands overlap, by at least 0.26 eV."]}, "run_times": {"relaxation_and_ground_state": ["The learned potential PET-MAD, first guess at the structure, which DFT may not use (14 atoms): 11 s on 4 vCPUs (Intel Xeon).", "r²SCAN single point, 7 runs (14 atoms): from 17 s (120 k-points, light settings) to 44 s (120 k-points, spin-polarised, light settings) on 4 vCPUs (Intel Xeon), summing to 3.5 min.", "r²SCAN single point, 5 runs: from 11 s (28 atoms, 60 k-points, spin-polarised, light settings) to 41 s (28 atoms, 72 k-points, spin-polarised, light settings) on 16 vCPUs, summing to 1.8 min.", "r²SCAN relaxation (14 atoms, 160 k-points, 6 steps): 16 s on 16 vCPUs (Intel Xeon).", "r²SCAN single point with band energies, 4 runs (14 atoms, 160 k-points): from 7 s (bands at 54 k-points) to 40 s (bands at 166 k-points) on 16 vCPUs, summing to 90 s.", "Together these used 72 vCPU-minutes."]}}